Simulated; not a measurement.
{"formula": "Y3Mg4Au4", "space_group": "Immm", "property": "orbital make-up of the electronic states", "method": {"name": "r²SCAN, with Löwdin's projections of the states", "program": "our DFT code", "known_error": "In our tests on 61 crystals, our DFT code and VASP agreed within 0.05 eV on a centre and 1 point on a share nine times in ten, but another choice of orbitals often changes a share by 10 to 60% of itself, and typically moves a centre by 0.1 eV, or by 0.3 for an early metal's d and 0.7 for a metal's p."}, "notes": ["Our DFT code projects the states on free atoms' orbitals, made orthogonal by Löwdin's method, and our own script averages over energy, so counts and shares are approximate.", "A shell's centre is the mean energy of the middle 80% of its filled states, over all its element's atoms, and its marks are the means around their 10% and 90% points. Its count includes its share of the bonds, so a formally empty shell has one too.", "Energies are from the Fermi level, and states are counted down to −12 eV, or −17 for Y 4d. A shell may have gaps between its marks, so its centre is a mean and needn't be a level. Weight in a distant band can pull a mark far out, and the centre too.", "Densities of states are of both spins, and are converged to about 5%, except beside narrow peaks and in dips. Those at the Fermi level are averaged over about 0.1 eV, so beside a steep edge they take in its tail.", "The d shell of Y is wide enough to take in part of the neighbours' states, so its weight in the filled states and at the Fermi level can be too high.", "These states are calculated without spin–orbit coupling, which would split Au 5d."], "caution": "Some of these results are doubtful; see the notes after them.", "values": {"filled_shells": {"Y 4d": {"electrons_per_atom": 2.3, "centre_eV": -2.2, "lower_mark_eV": -5.5, "upper_mark_eV": -0.2}, "Au 5d": {"electrons_per_atom": 9.7, "centre_eV": -5.17, "lower_mark_eV": -5.7, "upper_mark_eV": -4.6}}, "states_at_the_fermi_level_per_eV_per_atom": 0.71, "mean_states_per_eV_per_atom_in_ranges_from_the_fermi_level": {"−1.5 to 0 eV": 0.47, "−0.3 to 0 eV": 0.66, "0 to 0.3 eV": 0.64, "0 to 1.5 eV": 0.58}, "shares_at_the_fermi_level_percent": {"Y 4d": 50, "Au 5d": 3, "the rest": 47}, "states_at_the_fermi_level_per_eV_per_atom_of_its_element": {"Y 4d": 1.3, "Au 5d": 0.065}}, "structure": {"cell": {"a": 3.899, "b": 8.111, "c": 15.497}, "sites": [["Y", "2a", 0, 0, 0], ["Y", "4j", 0.5, 0, 0.389], ["Mg", "8l", 0, 0.3105, 0.3283], ["Au", "4h", 0, 0.204, 0.5], ["Au", "4i", 0, 0, 0.2414]], "relaxed_in": "r²SCAN", "starting_structure": "a calculated one from the Alexandria database"}, "ground_state": {"method": "r²SCAN", "program": "our DFT code", "energy_above_hull_meV_per_atom": 31, "magnetic_order": "none"}, "notes_on_the_results": {"notes": ["Within 1.5 eV of the Fermi level the density of states, per eV and atom and averaged over about 0.1 eV, is highest (0.77) at +1.35 eV. Within 1.5 eV of the Fermi level it is lowest (0.32) at −1.30 eV.", "The rest of the states lies in shells that aren't named, such as most elements' outer s, or in no orbital, as between the atoms. At the Fermi level it is so large that the named shells are a poor description. Most metals' empty p shells aren't projected on, so their neighbours' counts and shares take in part of that weight."]}, "run_times": {"this_property": ["Our DFT code, r²SCAN single point with density of states (11 atoms, 9×9×9 k-mesh, 17×17×17 k-mesh for the density of states): 91 s on 16 vCPUs (AMD EPYC)."]}}